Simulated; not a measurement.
{"formula": "NiIr2", "space_group": "I4/mmm", "property": "relaxed structure and formation energy", "method": {"name": "r²SCAN", "program": "our DFT code", "known_error": "On alloys and other crystals with few anions or none in our tests, it missed measured formation enthalpies by 0.05 eV per atom and volumes by 1.5% on average. Its competing phases and elements may have used any of our builds. Put on one zero, their energies agreed within 0.13 meV per atom in nine of ten, but about one magnetic run in fifty ended in another state."}, "notes": ["A learned potential took the relaxation's first steps, and DFT finished it. No distortion of lower symmetry was looked for, except any that an order of spins or orbitals brings, so the crystal may be unstable against one.", "The values with spin–orbit coupling rest on a further run, with no atom moved. All the others leave it out. In our tests on six compounds, our DFT code and VASP differed by 0.01 eV per atom on average in the coupling's effect on the formation energy.", "The hull is built from a list of measured and predicted phases of these elements, in the same method. Most of those were relaxed by a learned potential and then loosely by DFT, which in a few left the potential's cell as it was.", "In our tests the cohesive energies of 22 transition metals missed by 0.4 eV per atom on average, and a compound carries its elements' errors in proportion.", "The states at the Fermi level are averaged over about 0.1 eV.", "The formation energy is relative to ferromagnetic fcc Ni and fcc Ir."], "structure": {"cell": {"a": 2.691, "c": 10.809}, "sites": [["Ni", "2a", 0, 0, 0], ["Ir", "4e", 0, 0, 0.3369]], "relaxed_in": "r²SCAN", "before_relaxation": {"source": "a calculated one from the Alexandria database", "space_group": "I4/mmm", "cell": {"a": 2.712, "c": 10.953}, "sites": [["Ni", "2a", 0, 0, 0], ["Ir", "4e", 0, 0, 0.3363]]}}, "values": {"formation_energy_eV_per_atom": 0.041, "energy_above_hull_meV_per_atom": 55, "cohesive_energy_eV_per_atom": 6.26, "band_gap_eV": 0.0, "states_at_fermi_level_per_eV_per_atom": 1.0, "unenhanced_sommerfeld_coefficient_mJ_per_K2_per_mol_of_atoms": 2.36, "density_g_per_cm3": 18.8, "volume_Å3_per_atom": 13.05, "magnetic_order": "none", "formation_energy_with_spin_orbit_eV_per_atom": 0.029, "band_gap_with_spin_orbit_eV": 0.0, "states_at_fermi_level_with_spin_orbit_per_eV_per_atom": 0.97, "dimensions_of_bonding": 3, "is_polar": false, "nearest_neighbours_Å": {"Ni–Ir": 2.59}, "neighbours": {"Ni": "8 Ir at 2.59 Å and 4 Ni at 2.69 Å [cuboctahedron]", "Ir": "4 Ni at 2.59 Å and 8 Ir (4 at 2.67 and 4 at 2.69 Å) [cuboctahedron]"}, "lowest_mixture_of_other_formulas": [{"formula": "NiIr", "space_group": "I4_1/amd", "share_of_atoms": 0.667, "formation_energy_eV_per_atom": -0.021, "structure_is_from": "Alexandria"}, {"formula": "Ir", "share_of_atoms": 0.333}], "energy_above_that_mixture_meV_per_atom": 55}, "notes_on_the_results": {"notes": ["Another structure of this formula, one from Alexandria in space group Immm, lies 47 meV per atom below the crystal. That structure has a formation energy of −0.007 eV per atom and 13.0 Å³ per atom, and is listed with 3 atoms in its primitive cell. On its own mesh of k-points, that structure's gap is zero in r²SCAN.", "No lower state came from starting with parallel or opposed spins."]}, "run_times": {"relaxation_and_ground_state": ["The learned potential PET-OMat, first guess at the structure, which DFT may not use (3 atoms): 8 s on 4 vCPUs (AMD EPYC).", "Our DFT code, r²SCAN single point, 15 runs: from 5 s (3 atoms, 1,200 k-points, light settings) to 22 s (6 atoms, 576 k-points, spin-polarised, light settings) on 4 vCPUs (AMD EPYC), summing to 2.7 min.", "Our DFT code, r²SCAN relaxation (3 atoms, 1,125 k-points, 6 steps): 9 s on 4 vCPUs (AMD EPYC).", "Our DFT code, r²SCAN relaxation (3 atoms, 6,561 k-points, 6 steps): 12 s on 16 vCPUs (AMD EPYC).", "Our DFT code, r²SCAN single point with band energies (3 atoms, 1,125 k-points, bands at 460 k-points): 9 s on 4 vCPUs (AMD EPYC).", "Our DFT code, r²SCAN single point with density of states (3 atoms, 3,888 k-points): 14 s on 4 vCPUs (AMD EPYC).", "Our DFT code, r²SCAN+SOC single point with density of states (3 atoms, 3,888 k-points): 16 s on 16 vCPUs (AMD EPYC).", "Together these used 21 vCPU-minutes."]}}